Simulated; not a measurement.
{"formula": "Cs2Ag2TiS4", "space_group": "P4_2/mcm", "property": "orbital make-up of the electronic states", "method": {"name": "r²SCAN+rVV10, with Löwdin's projections of the states", "program": "our DFT code", "known_error": "In our tests on 61 crystals, our DFT code and VASP agreed within 0.05 eV on a centre and 1 point on a share nine times in ten, but another choice of orbitals often changes a share by 10 to 60% of itself, and typically moves a centre by 0.1 eV, or by 0.3 for an early metal's d and 0.7 for a metal's p."}, "notes": ["Our DFT code projects the states on free atoms' orbitals, made orthogonal by Löwdin's method, and our own script averages over energy, so counts and shares are approximate.", "A shell's centre is the mean energy of the middle 80% of its filled states, over all its element's atoms, and its marks are the means around their 10% and 90% points. Its count includes its share of the bonds, so a formally empty shell has one too.", "Energies are from the valence-band top, and states are counted down to −12 eV, or −17 for Cs 5p, Ti 3d and S 3p. A shell may have gaps between its marks, so its centre is a mean and needn't be a level. Weight in a distant band can pull a mark far out, and the centre too.", "The shares of the highest filled and the lowest empty state are means over any states that are degenerate with them. Those within 0.3 eV can differ, since a flatter band nearby can outweigh that state.", "The rest of the states lies in shells that aren't named, such as most elements' outer s, or in no orbital, as between the atoms. Most metals' empty p shells aren't projected on, so their neighbours' counts and shares take in part of that weight.", "The empty d shell of Cs isn't projected on, so the other atoms' shares take in part of that weight.", "These states are calculated without spin–orbit coupling, which would split Cs 5p.", "The remaining notes are on the crystal's structure and ground state.", "r²SCAN+rVV10 puts Cu's and Ag's filled d levels too high, so such a compound's gap is typically 0.6 to 1.1 eV too narrow, and can close."], "values": {"filled_shells": {"Cs 5p": {"electrons_per_atom": 6.0, "centre_eV": -8.46, "lower_mark_eV": -8.8, "upper_mark_eV": -8.0}, "Ag 4d": {"electrons_per_atom": 9.7, "centre_eV": -3.65, "lower_mark_eV": -4.7, "upper_mark_eV": -1.6}, "Ti 3d": {"electrons_per_atom": 2.8, "centre_eV": -2.61, "lower_mark_eV": null, "upper_mark_eV": -1.5}, "S 3p": {"electrons_per_atom": 4.9, "centre_eV": -2.59, "lower_mark_eV": -4.6, "upper_mark_eV": -0.7}}, "shares_within_0.3_eV_of_the_valence_band_top_percent": {"S 3p": 69, "Ag 4d": 27, "the rest": 3}, "shares_within_0.3_eV_of_the_conduction_band_bottom_percent": {"Ti 3d": 63, "S 3p": 16, "Ag 4d": 1, "the rest": 20}, "shares_of_the_highest_filled_state_percent": {"S 3p": 71, "Ag 4d": 27, "the rest": 2}, "shares_of_the_lowest_empty_state_percent": {"Ti 3d": 57, "S 3p": 15, "the rest": 28}}, "structure": {"cell": {"a": 6.005, "c": 13.597}, "sites": [["Cs", "4i", 0.2714, 0.2714, 0], ["Ag", "4e", 0, 0.5, 0.25], ["Ti", "2b", 0, 0, 0.25], ["S", "8o", 0.2158, 0.2158, 0.3513]], "relaxed_in": "r²SCAN+rVV10", "starting_structure": "a measured one from the Crystallography Open Database"}, "ground_state": {"method": "r²SCAN+rVV10", "program": "our DFT code", "energy_above_hull_meV_per_atom": 0, "magnetic_order": "none"}, "notes_on_the_results": {"notes": ["Part of Ti 3d lies far down, among the s bands, which pull its lower mark down to −7.2 eV, so that isn't given as a value.", "The highest energy at which Cs 5p holds most of the states is −8.00 eV, and the next band begins 2.95 eV above that."]}, "run_times": {"this_property": ["Our DFT code, r²SCAN+rVV10 single point with density of states (18 atoms, 48 k-points, 324-point k-mesh for the density of states): 34 s on 16 vCPUs (AMD EPYC)."]}}